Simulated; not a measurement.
{"formula": "Ca2CrN3", "space_group": "P-1", "property": "orbital make-up of the electronic states", "method": {"name": "r²SCAN, with Löwdin's projections of the states", "program": "our DFT code", "known_error": "In our tests on 61 crystals, our DFT code and VASP agreed within 0.05 eV on a centre and 1 point on a share nine times in ten, but another choice of orbitals often changes a share by 10 to 60% of itself, and typically moves a centre by 0.1 eV, or by 0.3 for an early metal's d and 0.7 for a metal's p."}, "notes": ["Our DFT code projects the states on free atoms' orbitals, made orthogonal by Löwdin's method, and our own script averages over energy, so counts and shares are approximate.", "A shell's centre is the mean energy of the middle 80% of its filled states, over all its element's atoms, and its marks are the means around their 10% and 90% points. Its count includes its share of the bonds, so a formally empty shell has one too.", "What a shell has below the lowest energy that is counted, as in the 2s bands of N, O and F, is left out, so its count can be short.", "Energies are from the valence-band top, and states are counted down to −12 eV. A shell may have gaps between its marks, so its centre is a mean and needn't be a level. Weight in a distant band can pull a mark far out, and the centre too.", "The shares of the highest filled and the lowest empty state are means over any states that are degenerate with them. Those within 0.3 eV can differ, since a flatter band nearby can outweigh that state.", "The rest of the states lies in shells that aren't named, such as most elements' outer s, or in no orbital, as between the atoms. Most metals' empty p shells aren't projected on, so their neighbours' counts and shares take in part of that weight.", "The empty d shell of Ca is projected on for the shares, and not for the counts.", "The d shell of Ca is wide enough to take in part of the neighbours' states, so its weight in the filled states can be too high."], "structure": {"cell": {"a": 5.528, "b": 5.698, "c": 6.299, "alpha": 72.66, "beta": 67.86, "gamma": 63.79}, "sites": [["Ca", "2i", 0.0883, 0.186, 0.1749], ["Ca", "2i", 0.3436, 0.5522, 0.301], ["Cr", "2i", 0.3546, 0.0592, 0.6885], ["N", "2i", 0.1083, 0.3658, 0.7456], ["N", "2i", 0.3093, 0.9001, 0.4922], ["N", "2i", 0.406, 0.8289, 0.9248]], "relaxed_in": "r²SCAN", "starting_structure": "a measured one from the Crystallography Open Database"}, "values": {"filled_shells": {"Cr 3d": {"electrons_per_atom": 4.4, "centre_eV": -3.73, "lower_mark_eV": -5.1, "upper_mark_eV": -0.5}, "N 2p": {"electrons_per_atom": 4.3, "centre_eV": -3.25, "lower_mark_eV": -4.8, "upper_mark_eV": -1.6}}, "shares_within_0.3_eV_of_the_valence_band_top_percent": {"Cr 3d": 62, "N 2p": 23, "Ca 3d": 8, "the rest": 7}, "shares_within_0.3_eV_of_the_conduction_band_bottom_percent": {"Cr 3d": 52, "Ca 3d": 22, "N 2p": 21, "the rest": 5}, "shares_of_the_highest_filled_state_percent": {"Cr 3d": 58, "N 2p": 30, "Ca 3d": 5, "the rest": 7}, "shares_of_the_lowest_empty_state_percent": {"Cr 3d": 48, "Ca 3d": 30, "N 2p": 19, "the rest": 4}}, "ground_state": {"method": "r²SCAN", "program": "our DFT code", "energy_above_hull_meV_per_atom": 0, "magnetic_order": "none"}, "notes_on_the_results": {"notes": ["The remaining notes are on the crystal's structure and ground state.", "At its size, the gap in r²SCAN is typically 20 to 40% too narrow, by our tests, and can be under half the real one."]}, "run_times": {"this_property": ["Our DFT code, r²SCAN single point with density of states, 2 runs (12 atoms, 150 k-points, 1,320-point k-mesh for the density of states): 39 to 51 s each on 16 vCPUs (AMD EPYC).", "Of these, the runs added for the analysis of the shells used 10 vCPU-minutes.", "Of these, the runs added for the analysis of the band edges used 14 vCPU-minutes."]}}